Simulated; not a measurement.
{"formula": "CsNaNbOF5", "space_group": "Pbcn", "property": "refractive index and optical absorption", "method": {"name": "r²SCAN by independent particles, moved to HSE06's gap, without excitons, local fields, phonons or spin–orbit coupling", "program": "dft", "known_error": "In our tests on 54 crystals with direct gaps over 1.2 eV, it missed the refractive index measured below the gap by 3% on average, while Abbe numbers were about a quarter too high, and absorption near the edge was often only half the measured."}, "notes": ["The onsets share the error of HSE06's gap. In our tests on 35 oxides of early transition metals to which it gave over 4 eV, HSE06's gap was always wider than the measured one, mostly an edge of absorption, by 1.0 eV on average.", "Coordinates of k are in the reciprocal axes of the conventional cell.", "The remaining notes are on the crystal's structure and ground state.", "In a wide-gap oxide of Ti, V, Nb, Ta, Mo or W, the gap in r²SCAN is typically 0 to 15% below the measured edge of absorption, by our tests."], "caution": "Some of these results are doubtful; see the notes after them.", "structure": {"cell": {"a": 8.338, "b": 13.301, "c": 11.162}, "sites": [["Cs", "4c", 0, 0.0756, 0.25], ["Cs", "4c", 0, 0.6129, 0.25], ["Na", "8d", 0.2464, 0.3541, 0.0782], ["Nb", "8d", 0.2453, 0.3659, 0.4175], ["O", "8d", 0.2177, 0.4115, 0.2717], ["F", "8d", 0.0213, 0.3777, 0.4668], ["F", "8d", 0.0232, 0.1543, 0.9032], ["F", "8d", 0.2078, 0.0036, 0.9901], ["F", "8d", 0.2198, 0.2215, 0.3863], ["F", "8d", 0.2263, 0.1865, 0.0941]], "relaxed_in": "r²SCAN", "starting_structure": "a measured one from the Crystallography Open Database"}, "values": {"refractive_index_at_long_wavelengths": 1.55, "electronic_permittivity": 2.4, "refractive_index_at_589_nm": 1.56, "refractive_index_at_589_nm_by_polarisation": {"along a": 1.53, "along b": 1.54, "along c": 1.62}, "birefringence_at_long_wavelengths": 0.091, "birefringence_at_589_nm": 0.098, "abbe_number": 55, "onset_of_direct_absorption_at_1_per_μm_eV": 6.52, "onset_above_band_gap_eV": 0.08, "onset_of_direct_absorption_at_10_per_μm_eV": 7.4, "direct_absorption_at_589_nm_per_μm": 0, "efficiency_of_an_ideal_solar_cell_0.5_μm_thick_by_direct_absorption_percent": 0.0}, "ground_state": {"method": "r²SCAN", "program": "dft", "energy_above_hull_meV_per_atom": 0, "magnetic_order": "none"}, "notes_on_the_results": {"notes": ["Every transition is moved up by 1.31 eV, which makes the least direct gap 6.45 eV, as in HSE06. That is also its band gap, to within 0.02 eV.", "The transition across r²SCAN's least direct gap, at a point near k = (0.44, 0, 0), is forbidden or nearly so: its Kane energy 2|p|²/m is under 0.01 eV. The first transition at that point whose mean Kane energy is 1 eV or more lies 1.02 eV higher.", "Some polarisation reaches 1 per μm at 6.47 eV, but from 6.85 to 7.17 eV none does, and only at 7.36 eV do they all. By axis, it is first reached at 6.57 eV along a, 6.47 eV along b and 7.36 eV along c. In between, the strongest absorption falls back to 0.00 per μm, at 6.98 eV.", "Up to 13 eV, the mean ε₂, smoothed by 0.1 eV, has 5 peaks, of which the lowest in energy and the most prominent are 4.5 at 7.7 eV, 3.3 at 8.3 eV, 1.8 at 9.3 eV and 3.5 at 12.0 eV.", "A weaker band lies below the main absorption, and the onset at 1 per μm may be either's."]}, "run_times": {"this_property": ["HSE06 single point with band energies (72 atoms, 4 k-points, bands at 7 k-points): 1.8 min on 32 vCPUs (Intel Xeon).", "r²SCAN single point with independent-particle optics (72 atoms, 16 k-points, 574 bands, k·p interpolation between the k-points): 68 s on 16 vCPUs (AMD EPYC).", "r²SCAN single point with independent-particle optics (72 atoms, 16 k-points, 1 k-point for the optics, 189 empty bands): 89 s on 16 vCPUs (Intel Xeon).", "Together these used 98 vCPU-minutes."]}}